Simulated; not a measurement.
{"film": "amorphous In–Ga–Zn oxide (In:Ga:Zn = 4:2:3)", "defect": "an oxygen vacancy", "method": "Plane-wave PAW DFT in VASP 6.6.1, with the potentials In_d, Ga_d_GW, Zn, O and H, at 450 eV, in a periodic amorphous cell of about 72 metal atoms, made self-consistent at the one k-point (¼, ¼, ¼). Each run begins with a rough one in PBEsol, which in a charged cell gives a BRMIX warning, as it starts from neutral atoms. Every run is a single point at a structure that r²SCAN relaxed in our DFT code, in a cell that a learned potential had quenched. A defect's structure is a minimum from a search about one site. It needn't be the lowest there, nor its charge the stable one. The cell has one defect for about 100 O, and a uniform background cancels any charge. Its O are matched to the perfect film's by the least movement, which also names any vacant site, and a distance from the defect is from the nearest of that site and its H. r²SCAN and LAK are meta-GGAs, and HSE06 is a screened hybrid. A hyperfine coupling, as ESR or ENDOR sees it, is between the cell's one unpaired electron and a nucleus, with the atoms at rest, scalar relativity and no spin–orbit coupling. It has an isotropic (Fermi contact) part and a dipolar one, and its principal values include both. The core's polarisation is included for O, and left out for the metals. The nuclear g-factors are 5.586 for ¹H, −0.758 for ¹⁷O, 1.231 for ¹¹⁵In, 1.344 for ⁶⁹Ga and 0.350 for ⁶⁷Zn, from PySCF's table. An atom's spin is that within its own sphere, so the atoms' spins add up to less than one, and H's small sphere holds only about 37% of a neutral H atom's. The spread is the share of the atoms over which the spin lies, by the participation ratio of their spins' sizes. The pattern's standard deviation is that in field of all the ESR lines together, resolved splittings included, from the couplings of all the cell's In, Ga and H, taken as those isotopes, over all directions, at a g of 2 and in a much greater field. It isn't one line's width, and where one nucleus gives most of it, ESR may see separate lines. In, Ga and Zn count as bonded to O within 2.65, 2.35 and 2.5 Å, and to H within 2.45, 2.2 and 2.25, and H to O within 1.3.", "film's_making": "The film is modelled by 6 cubic, periodic and stoichiometric cells of 168 atoms, with no surface and no hydrogen of their own. A learned potential cooled each from a melt, at 10 K/ps from 1,900 to 700 K, at no pressure. 2 more of this film's cells were dropped for beginning to crystallise. r²SCAN relaxed the cells to zero pressure, though a cube keeps a shear stress of about 1 GPa, and aged them: it put a vacancy (neutral, and +2) or a proton at each O, or a hydride beside each metal atom, relaxed, undid that and relaxed again, and kept any form that was over 0.04 eV lower with no O–O or metal–metal bond. A wider search can still find lower ones. A sputtered or ALD film isn't made so, and its structure may differ.", "known_errors": "Such a form is almost never the stable one, and many sites have none. Of about 2,100, 99% lay over the mean of the two neighbouring charges in HSE06, and a neutral H atom by 1.7 to 3.2 eV. In eight small radicals in r²SCAN, each element's largest principal values were on average within 3% of those of PySCF with all electrons. In another, whose spin lies in a p orbital of O, r²SCAN's isotropic part there was 50% too large, and HSE06's 4%. At a Zn with spin in its d shell, the core's term that is left out can exceed the isotropic coupling. In six defects' cells in r²SCAN, four k-points moved the largest isotropic coupling by at most 3%, though in three the gap closed, so a larger cell, which wasn't tried, might not hold the electron so. LAK's and HSE06's values are at r²SCAN's structure, and would differ at their own. No second code has repeated a film.", "lab_check": "Against the largest principal values at ten nuclei, of interstitial Zn in ZnSe, H in CaF₂, muonium in MgO and the radicals ZnH, GaO and InO, HSE06's median miss was 5%, with eight within 30%, which passes our bars of 15% and three quarters. r²SCAN's was 5%, and LAK's 6%. But the only Ga and In among them, in GaO and InO, were 46 and 68% too small in HSE06, 30 and 44% in r²SCAN, and 10 and 12% in LAK. We found no measured coupling of a vacancy, or in a film.", "series": "Hyperfine couplings: oxygen vacancies in amorphous In–Ga–Zn oxide (In:Ga:Zn = 4:2:3)", "cell": {"name": "cell 2, site 73", "atoms_with_no_defect": "In32 Ga16 Zn24 O96", "side_Å": 12.93, "film's_density_g/cm³": 6.04}, "charge": "+1", "metals_about_the_vacant_site_in_the_perfect_film": "In2Zn2", "atoms_within_4_Å_of_the_defect_or_described_below,_by_their_numbers_in_this_cell,_xyz_in_Å": "the vacant site: 0.00 0.00 0.00; In 6: 1.79 -0.74 -0.12; Zn 64: -1.83 -1.30 -0.09; In 21: 0.22 1.19 -1.97; O 92: -1.58 -0.93 1.86; Zn 65: 0.03 -0.08 2.61; O 144: 1.70 -0.57 1.95; O 83: -2.78 0.41 -0.39; O 72: -0.85 -1.99 -1.90; O 85: 1.60 2.45 -0.56; O 165: 1.83 -0.17 -2.60; O 105: -1.44 2.54 -1.66; O 111: 1.79 -2.81 -0.43; In 5: -2.44 2.34 0.22; O 84: -1.05 0.54 -3.46; O 89: 3.64 -0.01 -0.53; Ga 36: 0.37 -3.34 -1.49; O 87: -0.66 -3.62 0.23; O 166: -1.28 3.41 1.43; In 10: 3.43 0.24 2.97; In 29: -4.79 0.54 -0.89", "electrons": "one more than O²⁻, OH⁻, H⁻ and H₂ need", "spin's_spread": {"r²SCAN": 0.055, "LAK": 0.054, "HSE06": 0.048}, "atom_with_the_most_spin_in_its_sphere": {"r²SCAN": "In 6", "LAK": "In 6", "HSE06": "In 6"}, "nuclei,_which_are_any_H_and_the_atoms_with_the_most_spin_or_contact_density": [{"nucleus": "¹¹⁵In of atom 6", "neighbours": "O at 2.03, 2.08, 2.09 and 2.54 Å; nearest metal Ga at 3.05 Å", "from_the_defect_Å": 1.94, "in_the_perfect_film": "O at 2.02, 2.07, 2.10, 2.12 and 2.61 Å; nearest metal Zn at 3.04 Å", "moved_from_there_Å": 0.26, "spin_in_s,_p_and_d": {"r²SCAN": "0.080 0.072 0.006", "LAK": "0.086 0.080 0.003", "HSE06": "0.093 0.072 0.007"}, "isotropic_coupling_MHz": {"r²SCAN": 2462, "LAK": 2502, "HSE06": 2596}, "principal_values_MHz": {"r²SCAN": [2385, 2388, 2614], "LAK": [2417, 2422, 2666], "HSE06": [2513, 2516, 2759]}}, {"nucleus": "¹¹⁵In of atom 21", "neighbours": "O at 2.06, 2.16, 2.20, 2.22 and 2.34 Å; nearest metal Ga at 2.97 Å", "from_the_defect_Å": 2.31, "in_the_perfect_film": "O at 2.08, 2.14, 2.17, 2.22, 2.31 and 2.32 Å; nearest metal Ga at 3.00 Å", "moved_from_there_Å": 0.19, "spin_in_s,_p_and_d": {"r²SCAN": "0.038 0.037 0.009", "LAK": "0.038 0.040 0.008", "HSE06": "0.043 0.038 0.009"}, "isotropic_coupling_MHz": {"r²SCAN": 1133, "LAK": 1063, "HSE06": 1200}, "principal_values_MHz": {"r²SCAN": [1088, 1089, 1222], "LAK": [1014, 1016, 1159], "HSE06": [1152, 1153, 1296]}}, {"nucleus": "¹⁷O of atom 165", "neighbours_(and_how_many_O_each_metal_has)": "Ga at 1.85 Å (4 O), Zn at 1.99 Å (4 O), In at 2.20 Å (5 O), In at 2.54 Å (4 O)", "from_the_defect_Å": 3.18, "in_the_perfect_film": "Ga at 1.84 Å (4 O), Zn at 1.99 Å (4 O), In at 2.22 Å (6 O), In at 2.61 Å (5 O)", "moved_from_there_Å": 0.15, "spin_in_s,_p_and_d": {"r²SCAN": "0.010 0.072 0.000", "LAK": "0.010 0.074 0.000", "HSE06": "0.011 0.074 0.000"}, "isotropic_coupling_MHz": {"r²SCAN": -89, "LAK": -91, "HSE06": -95}, "principal_values_MHz": {"r²SCAN": [-74, -75, -118], "LAK": [-77, -77, -118], "HSE06": [-79, -80, -125]}}, {"nucleus": "¹⁷O of atom 144", "neighbours_(and_how_many_O_each_metal_has)": "Zn at 1.87 Å (3 O), In at 2.08 Å (4 O), In at 2.17 Å (6 O)", "from_the_defect_Å": 2.66, "in_the_perfect_film": "Zn at 1.98 Å (4 O), Zn at 2.08 Å (4 O), In at 2.12 Å (5 O), In at 2.16 Å (6 O)", "moved_from_there_Å": 0.24, "spin_in_s,_p_and_d": {"r²SCAN": "0.005 0.058 0.000", "LAK": "0.005 0.062 0.000", "HSE06": "0.005 0.057 0.000"}, "isotropic_coupling_MHz": {"r²SCAN": -41.0, "LAK": -43.0, "HSE06": -40.6}, "principal_values_MHz": {"r²SCAN": [-29.8, -29.9, -63.5], "LAK": [-31.9, -32.1, -65.1], "HSE06": [-29.2, -29.5, -63.2]}}, {"nucleus": "¹¹⁵In of atom 10", "neighbours": "O at 2.14, 2.15, 2.16, 2.17, 2.21 and 2.27 Å; nearest metal Zn at 3.20 Å", "from_the_defect_Å": 4.55, "in_the_perfect_film": "O at 2.14, 2.15, 2.16, 2.16, 2.17 and 2.28 Å; nearest metal Zn at 3.01 Å", "moved_from_there_Å": 0.08, "spin_in_s,_p_and_d": {"r²SCAN": "0.001 0.001 0.001", "LAK": "0.001 0.001 0.001", "HSE06": "0.001 0.001 0.001"}, "isotropic_coupling_MHz": {"r²SCAN": 42.2, "LAK": 33.8, "HSE06": 38.2}, "principal_values_MHz": {"r²SCAN": [40.0, 40.3, 46.2], "LAK": [31.5, 31.8, 37.9], "HSE06": [36.0, 36.3, 42.3]}}, {"nucleus": "¹¹⁵In of atom 29", "neighbours": "O at 2.08, 2.10, 2.11 and 2.13 Å; nearest metal Zn at 3.02 Å", "from_the_defect_Å": 4.91, "in_the_perfect_film": "O at 2.04, 2.08, 2.11 and 2.12 Å; nearest metal Zn at 3.01 Å", "moved_from_there_Å": 0.09, "spin_in_s,_p_and_d": {"r²SCAN": "0.001 0.001 0.000", "LAK": "0.001 0.001 0.000", "HSE06": "0.001 0.001 0.000"}, "isotropic_coupling_MHz": {"r²SCAN": 39.2, "LAK": 32.9, "HSE06": 35.4}, "principal_values_MHz": {"r²SCAN": [38.3, 38.4, 41.1], "LAK": [31.9, 31.9, 34.9], "HSE06": [34.5, 34.6, 37.1]}}], "ESR_pattern's_standard_deviation_mT": {"whole": {"r²SCAN": 278.5, "LAK": 279.3, "HSE06": 293.9}, "without_the_nucleus_that_adds_most": {"r²SCAN": 116.7, "LAK": 109.5, "HSE06": 123.5}}, "run_times": ["r²SCAN single point with spin, and hyperfine couplings, in VASP (167 atoms): 1,338 s on 16 vCPUs (Intel Xeon).", "LAK single point with spin, and hyperfine couplings, in VASP (167 atoms): 1,339 s on 16 vCPUs (Intel Xeon).", "HSE06 single point with spin, and hyperfine couplings, in VASP (167 atoms): 3,197 s on 32 vCPUs (Intel Xeon)."]}